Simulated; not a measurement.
{"formula": "U2O5", "space_group": "C2/c", "property": "orbital make-up of the electronic states", "method": {"name": "r²SCAN+U (U = 1 eV on uranium), with Löwdin's projections of the states", "program": "dft", "known_error": "We haven't tested it with a U on an f shell, and without a U another choice of orbitals often changes a share by 10 to 60% of itself, and typically moves a centre by 0.1 eV, or by 0.3 for an early metal's d and 0.7 for a metal's p."}, "notes": ["The DFT code projects the states on free atoms' orbitals, made orthogonal by Löwdin's method, and our own script averages over energy, so counts and shares are approximate.", "A shell's centre is the mean energy of the middle 80% of its filled states, over all its element's atoms, and its marks are the means around their 10% and 90% points. Its count includes its share of the bonds, so a formally empty shell has one too.", "What a shell has below the lowest energy that is counted, as in the 2s bands of N, O and F, is left out, so its count can be short.", "Energies are from the valence-band top, and states are counted down to −12 eV. A shell may have gaps between its marks, so its centre is a mean and needn't be a level. Weight in a distant band can pull a mark far out, and the centre too.", "The U lowers the filled states of the shell that it acts on and raises the empty ones, so these figures depend on its size.", "In reality the 5f states of U are much changed by spin–orbit coupling and by correlation, which are left out, so their figures are only a rough guide.", "The shares of the highest filled and the lowest empty state are means over any states that are degenerate with them. Those within 0.3 eV can differ, since a flatter band nearby can outweigh that state.", "The rest of the states lies in shells that aren't named, such as most elements' outer s, or in no orbital, as between the atoms. Most metals' empty p shells aren't projected on, so their neighbours' counts and shares take in part of that weight.", "The d shell of U is wide enough to take in part of the neighbours' states, so its weight in the filled states can be too high.", "The remaining notes are on the crystal's structure and ground state.", "The ground state's moments on uranium are the spins alone, without the orbital moments that spin–orbit coupling brings. The real moments on uranium, and their order, may be quite different, or they may vanish.", "In our tests on UO₂, CeO₂ and CeF₃, the gap in r²SCAN+U was about 1 to 3 eV too narrow (against the measured gaps in Chen and Kaltsoyannis, J. Phys. Chem. C 126, 11426, 2022; Lukens et al., Chemical Science, 2023; and Itoh et al., Journal of Luminescence, 2009).", "With spin–orbit coupling a gap in r²SCAN+U is usually too narrow, so it needn't be nearer the real one than the gap without.", "r²SCAN+U can choose the wrong magnetic order, or give one to a crystal that really has none."], "caution": "The crystal's structure or ground state is in some doubt; see the notes after the results.", "structure": {"cell": {"a": 9.236, "b": 6.749, "c": 8.009, "beta": 115.41}, "sites": [["U", "4a", 0, 0, 0], ["U", "4e", 0, 0.4673, 0.25], ["O", "4e", 0, 0.1082, 0.25], ["O", "8f", 0.0083, 0.3027, 0.9615], ["O", "8f", 0.2333, 0.4714, 0.3623]], "relaxed_in": "r²SCAN+U (U = 1 eV on uranium)", "starting_structure": "a calculated one from the Open Quantum Materials Database"}, "values": {"filled_shells": {"U 6d": {"electrons_per_atom": 1.5, "centre_eV": -4.09, "lower_mark_eV": -5.3, "upper_mark_eV": -2.7}, "U 5f": {"electrons_per_atom": 2.5, "centre_eV": -1.71, "lower_mark_eV": -3.8, "upper_mark_eV": 0.0}, "O 2p": {"electrons_per_atom": 4.5, "centre_eV": -3.21, "lower_mark_eV": -4.8, "upper_mark_eV": -1.9}}, "shares_within_0.3_eV_of_the_valence_band_top_percent": {"U 5f": 98, "O 2p": 2}, "shares_within_0.3_eV_of_the_conduction_band_bottom_percent": {"U 5f": 94, "O 2p": 3, "U 6d": 2, "the rest": 1}, "shares_of_the_highest_filled_state_percent": {"U 5f": 97, "O 2p": 2}, "shares_of_the_lowest_empty_state_percent": {"U 5f": 98, "O 2p": 1, "U 6d": 1}}, "ground_state": {"method": "r²SCAN+U", "program": "dft", "energy_above_hull_meV_per_atom": 0, "magnetic_order": "ferrimagnetic"}, "notes_on_the_results": {"notes": ["The remaining notes are on the crystal's structure and ground state.", "The electrons with a U may settle in several states, and this is the lowest that a search found in this cell."]}, "run_times": {"this_property": ["r²SCAN+U single point with density of states (14 atoms, 100 k-points, 968-point k-mesh for the density of states, spin-polarised): 47 s on 16 vCPUs (AMD EPYC)."]}}